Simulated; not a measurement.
{"material": "amorphous Si₆₃Al₁₆B₁₄Zr₇ oxide", "nominal_atomic_percent": {"Al": 5.61, "B": 4.91, "O": 64.91, "Si": 22.11, "Zr": 2.46}, "how_its_cells_were_made": "The learned potential PET-MAD-S 1.6 cooled 6 melts of about 99 atoms (starting temperature 4000 to 4500 K) at 110 to 120 K/ps, with its pressure corrected to DFT's, to 45% of their starting temperature, and then to 300 K in a few ps. VASP, in r²SCAN+rVV10 without spin, then relaxed each glass's atoms and volume at 0 K. Springs kept the hot anions from pairing. So fast a quench leaves more disorder than a real glass has, and the composition may really crystallise or unmix.", "cell": "Number 6 of 6. One cell's values scatter about the glass's.", "atoms_in_the_cell": {"Al": 5, "B": 5, "O": 65, "Si": 22, "Zr": 3}, "structure": {"method": "A learned potential's quench, last relaxed in r²SCAN+rVV10 by our DFT code.", "cubic_cell_side_angstrom": 11.476, "positions_angstrom": {"Al": [[2.44, 1.12, 1.72], [1.77, 6.25, 9.51], [6.82, 4.58, 0.19], [8.54, 2.63, 2.62], [2.3, 4.92, 2.79]], "B": [[0.15, 11.25, 0.67], [2.45, 8.67, 8.16], [9.33, 0.2, 1.58], [2.47, 10.6, 6.53], [8.22, 5.58, 6.73]], "O": [[10.12, 0.75, 9.46], [11.38, 9.43, 2.99], [9.65, 7.97, 11.34], [2.46, 6.3, 1.69], [8.11, 4.09, 10.34], [10.11, 5.38, 0.06], [8.13, 4.44, 5.98], [8.47, 5.44, 8.08], [11.39, 7.07, 1.55], [3.25, 3.26, 10.13], [1.37, 0.23, 0.63], [1.63, 6.01, 4.05], [6.31, 11.01, 0.78], [4.88, 6.84, 1.11], [5.24, 4.02, 0.27], [8.77, 10.13, 10.19], [7.45, 0.69, 9.07], [8.86, 10.3, 1.25], [3.14, 6.11, 10.57], [1.91, 9.64, 7.36], [4.01, 2.43, 5.56], [7.56, 5.75, 3.84], [3.08, 8.44, 0.14], [0.5, 7.92, 5.11], [1.96, 7.37, 8.05], [3.21, 5.01, 6.03], [9.08, 8.03, 4.13], [1.27, 1.52, 3.03], [4.79, 10.02, 4.49], [3.48, 8.91, 9.0], [2.79, 8.84, 3.07], [8.38, 1.02, 1.99], [1.53, 4.73, 8.71], [7.4, 3.09, 3.79], [10.2, 2.73, 3.12], [0.41, 6.89, 10.36], [8.09, 6.82, 6.21], [5.64, 4.47, 5.21], [5.25, 1.43, 7.67], [7.13, 3.13, 8.18], [7.71, 1.14, 6.52], [0.83, 4.07, 2.34], [10.62, 0.48, 1.38], [3.13, 0.19, 6.98], [4.99, 1.56, 11.23], [2.74, 2.57, 7.75], [3.42, 7.99, 5.49], [7.0, 8.49, 1.28], [6.47, 8.03, 4.49], [0.78, 2.34, 9.45], [5.52, 8.34, 10.57], [9.55, 11.0, 5.16], [10.27, 2.76, 11.16], [7.09, 10.2, 5.83], [3.9, 0.17, 1.76], [7.1, 6.24, 11.43], [11.17, 10.14, 11.45], [8.99, 10.62, 7.63], [9.83, 3.21, 8.63], [2.33, 10.38, 5.18], [8.24, 3.79, 1.22], [4.23, 10.66, 10.74], [3.59, 4.1, 3.56], [7.09, 10.27, 3.23], [3.01, 2.69, 1.15]], "Si": [[3.38, 6.86, 0.49], [8.36, 11.15, 6.21], [3.35, 9.3, 4.49], [9.35, 4.02, 0.01], [0.26, 2.7, 2.81], [7.82, 7.16, 4.61], [10.68, 2.25, 9.64], [7.14, 4.39, 4.66], [6.83, 1.57, 7.83], [7.18, 10.03, 1.66], [8.83, 11.3, 9.08], [4.1, 2.91, 11.46], [4.07, 9.09, 10.48], [8.39, 3.95, 8.7], [6.34, 9.64, 4.52], [9.68, 9.55, 11.36], [2.08, 3.27, 9.04], [4.08, 4.0, 5.08], [3.8, 1.67, 6.97], [6.15, 7.47, 0.33], [4.82, 0.11, 0.45], [10.84, 6.84, 0.08]], "Zr": [[1.13, 7.74, 2.95], [2.1, 6.64, 5.93], [10.54, 9.27, 4.65]]}}, "density": {"method": "The volume that VASP's r²SCAN+rVV10 gave after the learned potential's quench.", "known_error": "It was 4% from the measured density (root mean square) in 45 oxide glasses and dense films.", "g_per_cm3": 2.33}, "thermal_conductivity": {"method": "Calculated by the harmonic theory of Allen and Feldman, in r²SCAN+rVV10 without spin, by our plane-wave PAW DFT code. That relaxed the cell's atoms again at its volume, to 0.003 eV/Å, and found its force constants by perturbation theory, at 500 eV and Γ. They were interpolated to 4×4×4 wavevectors, with the long-ranged forces of the Born charges. A mode's diffusivity sums its couplings to the others by the heat flux, and we gave that sum's delta function a Gaussian's standard deviation of 1.5 meV, which is four spacings of the lower half of the modes. The modes have Bose–Einstein statistics, and the structure is frozen at every temperature. Anharmonicity, the long free paths of sound waves, any electrons' heat and a film's interfaces are left out.", "known_error": "It usually reads low, and it failed its check on films. For about 55 bulk oxide glasses at room temperature, it gave a median 0.8 of the measured value, and 0.65 to 1.1 for eight in ten. About a quarter of those were measured as diffusivities, which we multiplied by our own heat capacities. For 19 oxide and nitride films the median was 0.8 too, but that range was 0.5 to 1.6, and it predicted the changes between one laboratory's films no better than assuming none. In–Zn and In–Ga–Zn oxides read 0.45 to 0.75, and no oxide of Hf or Zr could be checked. Other temperatures are nearly unchecked, and the cold values can be much lower still, as Si₃N₄'s was at 100 K.", "at_300_k_w_per_m_k": 0.766, "along_x_y_and_z_at_300_k_w_per_m_k": [0.816, 0.894, 0.587], "by_temperature_w_per_m_k": {"100 K": 0.404, "150 K": 0.545, "200 K": 0.643, "250 K": 0.713, "300 K": 0.766, "400 K": 0.839, "500 K": 0.886, "600 K": 0.917}}, "dielectric_response": {"method": "Perturbation theory in r²SCAN+rVV10 by our DFT code, on a shifted 2×2×2 mesh, with the ions' part from the harmonic modes at Γ. One soft mode can dominate that part in a cell.", "known_error": "These weren't themselves checked against measurements. In 356 oxide cells both constants were a median 2% above those of a method in VASP, whose static constant erred by about 25% against measured oxides. That one was 1.6 to 1.8 times too high for five of nine films with much La or Zr, and only 0.4 to 0.6 of the four highest measured constants, those of Nb₂O₅, SrTa₂O₆, LaLuO₃ and a bismuth borate.", "electronic_dielectric_constant": 2.26, "static_dielectric_constant": 4.38, "mean_born_charges_e": {"Al": 2.69, "B": 2.15, "O": -1.64, "Si": 3.2, "Zr": 3.92}}, "run_times": ["r²SCAN+rVV10 relaxation, perturbation theory with a field and Allen–Feldman sums in our DFT code (100 atoms): 458 s on 16 vCPUs (AMD EPYC)."]}